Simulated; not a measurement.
{"material": "amorphous SiO₂/largely crystalline HfO₂ with an oxide layer of 75% B and 25% La", "family": "dipole layers between amorphous silica and largely crystalline hafnia", "design": {"dopant": "B", "codopant": "La", "share": 25}, "added_cations_1e14_per_cm2": {"B": 5.44, "La": 1.81}, "method": "Learned potentials made this structure. NEP89 quenched the two films, and PET-MAD relaxed them, and then, with every mass set to 25 u, melted the middle of the stack at 5000 K, held it at 3200 K for 4.5 ps, cooled it to 1400 K in 9 ps and then to 100 K, and relaxed it. r²SCAN at 500 eV (PAW, Γ point, dipole correction) then relaxed it for up to 12 steps, towards 0.12 eV/Å. Atoms tagged 0 stayed where the potentials put them, and those tagged 2 moved as one body. The undoped stacks' and crystalline oxides' values were calculated beforehand in the DFT code, with the same PAW files. A threshold shift is the vacuum step of a blank, which is the same stack with a layer of HfO₂, less this stack's.", "check_against_measurements": "This method missed its check: for six elements, differences between mean shifts were 0.32 V off, where 0.25 was allowed and predicting no change gives 0.44. That supports a large change's direction, and not its size. The other quantities are unchecked.", "limits": "There is no silicon channel, gate metal or fixed charge, and the layer was put at the interface by hand. The potentials have no explicit long-range electrostatics. PET-MAD's energies favour large dipoles more than r²SCAN's do, so it probably exaggerates differences between layers. The slab's free faces can set its gap. The melt's height is fixed by an assumed volume for each oxide, which the added thickness mostly repeats.", "note": "This is one small glass. Its step scatters from glass to glass by 0.6 to 1.2 V, depending on the layer, so only the mean of many is a prediction. A state's shares are as the DFT code divides it among the atoms, and another division would give other shares.", "zero_of_the_shifts": "The blank only adds HfO₂ to HfO₂, which should shift nothing, yet its vacuum step lies 0.26 ± 0.05 V from that of the stack with no layer, for an unknown cause. So the zero of these shifts is unsure by about that much, and those from the blank were mostly more negative than the measured ones.", "threshold_shift_of_all_cells_V": {"mean": -0.348, "standard_error": 0.078, "cells": 126, "mean_from_the_stack_with_no_layer": -0.085}, "r2SCAN": {"vacuum_step_hafnia_less_silica_eV": -0.341, "slab_gap_eV": 4.406, "highest_filled_state_shares": {"O": 0.95, "Si": 0.01, "Hf": 0.02, "B": 0.01, "La": 0.02}, "lowest_empty_state_shares": {"O": 0.4, "Si": 0.02, "Hf": 0.49, "B": 0.02, "La": 0.07}, "threshold_shift_V": -1.087, "largest_force_left_eV_per_angstrom": 0.515, "dopants": {"B": {"effective_coordination_number": 2.94, "oxygen_bond_angstrom": 1.372, "share_of_its_oxygens_on_Si": 0.44, "share_of_its_oxygens_on_Hf": 0.38}, "La": {"effective_coordination_number": 3.68, "oxygen_bond_angstrom": 2.32, "share_of_its_oxygens_on_Si": 0.33, "share_of_its_oxygens_on_Hf": 0.56}}, "Si_O_Si_bridges": 43, "oxygens_on_one_Si": 10, "O_O_bonds": 0}, "structure_from_the_learned_potentials": {"cell_angstrom": [10.5, 10.5, 29.0], "elements": "O Si Si Si O O O Si O O O Si Si O Si O Si Si Si O Si O O Si O O O Si Si O O O O O Si O O Si O O Si O O O O Si O O Si O O O O Si O Si O O O Si Si O O Si O O O O O O O O O O O O O O O Hf O O O Hf O O O Hf O O Hf O Hf O O O O Hf O O O Hf O O Hf O O Hf Hf Hf O O O Hf O Hf O O O O O Hf Hf Hf Hf O O O Hf Hf O O Hf O O O Hf Hf Hf O Hf O O O B B B La La B B O O O O O B O O O O O O O", "tags": "00111100000110111001000110100110001110100111110011010100111110001101111012212111111212121221211121122221122121122121221212122111122212221121222111111111111111111111", "positions_angstrom": [[3.377, 3.662, 6.07], [4.443, 4.417, 7.053], [7.302, 6.758, 9.15], [3.474, 1.119, 14.68], [8.341, 5.442, 13.2], [0.506, 5.787, 11.839], [4.053, 10.207, 8.518], [3.452, 9.07, 7.515], [10.32, 10.194, 5.883], [0.429, 7.787, 7.166], [9.6, 4.135, 7.381], [3.957, 7.327, 11.396], [4.865, 9.982, 9.939], [0.727, 4.237, 5.426], [5.205, 6.56, 13.985], [4.406, 0.647, 10.95], [0.832, 7.341, 11.481], [1.226, 7.245, 8.515], [0.24, 4.218, 8.5], [3.824, 6.109, 14.796], [5.361, 7.169, 6.998], [0.87, 9.965, 8.338], [9.397, 2.346, 5.392], [7.996, 9.401, 10.105], [0.634, 1.348, 10.239], [4.699, 8.564, 6.611], [6.401, 1.629, 12.338], [9.644, 3.925, 5.794], [10.428, 0.563, 9.013], [2.405, 7.468, 11.836], [9.046, 10.462, 9.545], [4.219, 6.012, 6.931], [7.773, 5.666, 8.025], [6.551, 6.678, 6.006], [10.344, 2.538, 11.012], [4.678, 3.238, 11.073], [10.132, 3.712, 9.905], [0.819, 9.331, 6.838], [3.968, 1.898, 13.296], [2.749, 7.837, 8.353], [1.814, 3.294, 6.272], [8.28, 8.031, 9.267], [1.802, 5.256, 15.788], [3.128, 10.088, 14.324], [5.885, 5.381, 13.081], [1.506, 4.538, 12.121], [6.019, 4.172, 6.661], [0.948, 5.666, 8.611], [4.823, 1.858, 11.938], [6.492, 9.956, 9.837], [9.992, 1.498, 7.76], [8.154, 3.111, 13.776], [1.41, 1.772, 5.862], [3.887, 4.345, 10.196], [2.364, 9.515, 6.387], [7.235, 5.285, 6.516], [4.72, 7.562, 12.81], [2.355, 4.247, 10.758], [0.635, 7.758, 9.936], [7.695, 2.562, 12.283], [7.158, 5.335, 12.037], [4.112, 3.984, 8.578], [5.928, 7.349, 8.526], [10.37, 1.303, 6.178], [7.149, 6.281, 10.725], [0.596, 3.186, 12.305], [1.483, 3.366, 7.87], [8.283, 9.153, 11.675], [4.39, 8.552, 10.484], [7.311, 3.865, 11.407], [4.275, 5.896, 10.628], [8.346, 4.826, 5.399], [3.363, 6.743, 17.831], [3.41, 5.301, 21.79], [10.408, 0.05, 21.787], [9.47, 0.432, 15.736], [6.908, 7.829, 21.6], [5.023, 6.637, 19.909], [10.379, 6.668, 18.009], [1.577, 0.183, 18.439], [8.711, 1.426, 19.889], [10.421, 4.175, 17.753], [2.356, 4.766, 13.476], [10.41, 3.827, 23.176], [8.364, 9.053, 19.165], [8.658, 2.534, 23.547], [3.306, 1.372, 18.119], [1.659, 1.164, 22.07], [3.018, 9.42, 17.686], [5.158, 7.786, 23.555], [3.41, 3.826, 23.173], [6.883, 0.903, 17.873], [5.161, 1.163, 22.07], [8.699, 6.676, 19.988], [7.49, 8.878, 16.417], [6.233, 7.333, 14.978], [3.408, 2.575, 21.586], [8.542, 10.22, 17.449], [5.21, 1.458, 19.91], [1.663, 4.974, 23.607], [3.409, 0.048, 21.784], [8.659, 6.419, 22.087], [1.658, 2.533, 23.54], [3.343, 4.199, 17.912], [1.653, 5.37, 18.154], [8.659, 10.23, 23.604], [10.41, 5.303, 21.794], [6.992, 2.462, 19.386], [10.408, 9.083, 23.182], [4.899, 0.158, 17.555], [5.234, 9.097, 19.107], [5.159, 2.532, 23.542], [10.402, 2.579, 21.589], [10.401, 2.798, 19.482], [5.16, 4.973, 23.605], [8.762, 5.37, 18.383], [10.4, 7.83, 21.601], [8.656, 7.787, 23.562], [5.792, 4.632, 16.324], [6.908, 2.577, 21.587], [2.122, 1.877, 15.234], [8.658, 1.166, 22.072], [6.796, 7.858, 19.511], [5.161, 6.415, 22.083], [6.91, 3.826, 23.175], [6.936, 6.384, 18.096], [1.69, 6.662, 19.846], [5.129, 8.961, 16.299], [10.358, 8.084, 19.449], [3.409, 9.082, 23.179], [6.911, 5.302, 21.792], [1.66, 10.229, 23.601], [3.504, 2.825, 19.464], [5.158, 10.228, 23.602], [1.656, 7.787, 23.554], [8.661, 4.975, 23.608], [3.378, 8.066, 19.399], [4.997, 5.392, 18.053], [6.909, 9.081, 23.181], [5.387, 3.9, 19.34], [1.659, 6.416, 22.084], [6.91, 0.048, 21.787], [3.407, 7.826, 21.598], [0.165, 1.604, 17.842], [8.167, 4.453, 14.147], [9.946, 9.909, 14.872], [6.291, 8.408, 15.892], [2.577, 8.394, 15.526], [0.196, 2.663, 15.765], [7.069, 4.255, 16.415], [2.628, 5.315, 14.731], [8.081, 4.675, 15.499], [10.427, 8.303, 12.382], [9.217, 9.862, 13.684], [1.631, 3.949, 19.655], [1.592, 1.446, 20.014], [9.322, 9.096, 12.576], [1.652, 9.188, 19.833], [8.681, 3.969, 19.768], [4.639, 1.112, 15.827], [8.973, 1.89, 11.576], [0.45, 9.104, 15.201], [10.451, 9.509, 17.972], [7.592, 3.678, 17.552]]}, "structure_after_r2SCAN": {"cell_angstrom": [10.5, 10.5, 29.0], "elements": "O Si Si Si O O O Si O O O Si Si O Si O Si Si Si O Si O O Si O O O Si Si O O O O O Si O O Si O O Si O O O O Si O O Si O O O O Si O Si O O O Si Si O O Si O O O O O O O O O O O O O O O Hf O O O Hf O O O Hf O O Hf O Hf O O O O Hf O O O Hf O O Hf O O Hf Hf Hf O O O Hf O Hf O O O O O Hf Hf Hf Hf O O O Hf Hf O O Hf O O O Hf Hf Hf O Hf O O O B B B La La B B O O O O O B O O O O O O O", "tags": "00111100000110111001000110100110001110100111110011010100111110001101111012212111111212121221211121122221122121122121221212122111122212221121222111111111111111111111", "positions_angstrom": [[3.377, 3.662, 6.07], [4.443, 4.417, 7.053], [7.34, 6.81, 9.076], [3.463, 1.25, 14.31], [8.502, 5.604, 13.014], [0.659, 5.719, 11.712], [4.053, 10.207, 8.518], [3.452, 9.07, 7.515], [10.32, 10.194, 5.883], [0.429, 7.787, 7.166], [9.6, 4.135, 7.381], [3.944, 7.406, 11.412], [4.896, 10.046, 9.915], [0.727, 4.237, 5.426], [5.344, 6.487, 13.914], [4.559, 0.834, 10.803], [0.861, 7.306, 11.467], [1.226, 7.245, 8.515], [0.24, 4.218, 8.5], [3.941, 6.058, 14.679], [5.361, 7.169, 6.998], [0.87, 9.965, 8.338], [9.397, 2.346, 5.392], [7.999, 9.382, 10.01], [0.693, 1.33, 10.216], [4.699, 8.564, 6.611], [6.49, 1.78, 12.316], [9.644, 3.925, 5.794], [10.428, 0.563, 9.013], [2.397, 7.592, 11.931], [9.06, 10.493, 9.597], [4.219, 6.012, 6.931], [7.773, 5.666, 8.025], [6.551, 6.678, 6.006], [10.419, 2.511, 11.001], [4.926, 3.442, 10.966], [10.156, 3.681, 9.902], [0.819, 9.331, 6.838], [3.959, 2.173, 13.032], [2.749, 7.837, 8.353], [1.814, 3.294, 6.272], [8.316, 8.086, 9.068], [1.754, 5.335, 15.346], [3.18, 10.267, 13.734], [6.028, 5.379, 12.928], [1.642, 4.467, 12.0], [6.019, 4.172, 6.661], [0.948, 5.666, 8.611], [4.952, 2.042, 11.799], [6.508, 9.944, 9.737], [9.992, 1.498, 7.76], [8.321, 3.288, 13.671], [1.41, 1.772, 5.862], [3.938, 4.412, 10.15], [2.364, 9.515, 6.387], [7.235, 5.285, 6.516], [4.766, 7.534, 12.799], [2.425, 4.081, 10.635], [0.671, 7.771, 9.94], [7.812, 2.656, 12.219], [7.296, 5.394, 11.903], [4.112, 3.984, 8.578], [5.928, 7.349, 8.526], [10.37, 1.303, 6.178], [7.206, 6.362, 10.633], [0.687, 3.164, 12.284], [1.483, 3.366, 7.87], [8.215, 8.936, 11.536], [4.374, 8.67, 10.554], [7.552, 3.935, 11.274], [4.147, 5.999, 10.572], [8.346, 4.826, 5.399], [3.309, 6.641, 17.294], [3.347, 5.161, 21.163], [10.346, -0.09, 21.16], [9.143, 0.35, 15.478], [6.846, 7.688, 20.973], [5.006, 6.545, 19.284], [10.329, 6.504, 17.389], [1.513, 0.003, 17.873], [8.633, 1.232, 19.18], [10.388, 3.98, 17.13], [2.655, 4.778, 13.194], [10.347, 3.687, 22.549], [8.446, 9.013, 18.993], [8.595, 2.393, 22.92], [3.172, 1.264, 17.554], [1.596, 1.023, 21.443], [2.982, 9.31, 17.107], [5.096, 7.645, 22.928], [3.347, 3.685, 22.546], [6.782, 0.905, 17.384], [5.098, 1.022, 21.443], [8.658, 6.53, 19.335], [7.306, 8.686, 16.706], [6.38, 7.253, 14.894], [3.345, 2.434, 20.959], [8.601, 10.399, 17.475], [5.095, 1.335, 19.271], [1.6, 4.833, 22.98], [3.346, -0.093, 21.157], [8.596, 6.279, 21.46], [1.596, 2.393, 22.914], [3.284, 4.085, 17.305], [1.602, 5.285, 17.545], [8.597, 10.09, 22.977], [10.347, 5.163, 21.167], [6.871, 2.431, 18.8], [10.346, 8.942, 22.555], [4.866, 0.151, 17.128], [5.169, 9.016, 18.592], [5.096, 2.392, 22.915], [10.339, 2.438, 20.962], [10.37, 2.706, 18.894], [5.097, 4.832, 22.978], [8.728, 5.234, 17.738], [10.338, 7.689, 20.974], [8.594, 7.646, 22.935], [5.756, 4.536, 15.722], [6.845, 2.436, 20.96], [2.077, 1.917, 14.858], [8.596, 1.026, 21.445], [6.824, 7.803, 18.781], [5.099, 6.274, 21.456], [6.848, 3.685, 22.548], [6.872, 6.149, 17.549], [1.612, 6.547, 19.251], [5.147, 9.048, 15.771], [10.337, 7.898, 18.889], [3.347, 8.941, 22.552], [6.848, 5.161, 21.165], [1.598, 10.088, 22.974], [3.397, 2.722, 18.86], [5.095, 10.088, 22.975], [1.594, 7.646, 22.927], [8.598, 4.834, 22.981], [3.366, 7.97, 18.827], [4.912, 5.305, 17.488], [6.847, 8.94, 22.554], [5.29, 3.796, 18.766], [1.597, 6.275, 21.457], [6.847, -0.092, 21.16], [3.344, 7.686, 20.972], [-0.038, 1.365, 17.354], [8.327, 4.659, 13.989], [9.777, 9.887, 14.692], [6.31, 8.364, 15.774], [2.672, 8.521, 14.858], [0.027, 2.418, 15.256], [7.012, 4.208, 15.959], [2.75, 5.326, 14.464], [8.119, 4.909, 15.308], [10.326, 8.115, 12.362], [8.922, 9.486, 13.659], [1.568, 3.848, 19.058], [1.514, 1.333, 19.402], [9.169, 8.835, 12.517], [1.634, 9.075, 19.278], [8.636, 3.822, 19.157], [4.624, 1.173, 15.427], [9.078, 1.856, 11.63], [0.558, 9.509, 14.849], [10.385, 9.315, 17.463], [7.497, 3.484, 16.992]]}, "run_times": ["melt and quench of 2 cells with the learned potential PET-MAD, 64 runs (164 atoms): 2,804 to 8,060 s each on 4 vCPUs (AMD EPYC, Intel Xeon).", "r²SCAN relaxation, 128 runs (164 atoms): 140 to 1,223 s each on 16 vCPUs (AMD EPYC, Intel Xeon).", "HSE06 single point, 4 runs (164 atoms): 433 to 554 s each on 16 vCPUs (AMD EPYC)."]}